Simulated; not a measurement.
{"formula": "Cs3NaRe6(CN)6Se8", "space_group": "Pmn2_1", "property": "refractive index and optical absorption", "method": {"name": "r²SCAN by independent particles, moved to HSE06's gap, without excitons, local fields, phonons or spin–orbit coupling", "program": "dft", "known_error": "In our tests on 54 crystals with direct gaps over 1.2 eV, it missed the refractive index measured below the gap by 3% on average, while Abbe numbers were about a quarter too high, and absorption near the edge was often only half the measured."}, "notes": ["If p, d or f levels of Re form a band edge, spin–orbit coupling mixes them, which can brighten a weak or forbidden transition, though not one that parity forbids.", "The onsets share the error of HSE06's gap. In our tests on 150 semiconductors to which it gave 1 to 4 eV, HSE06 missed the measured gap by 0.3 eV on average, and was up to about 1 eV too narrow in ionic ones.", "The remaining notes are on the crystal's structure and ground state.", "The gap in r²SCAN is typically 20 to 30% too narrow, by our tests.", "With spin–orbit coupling a gap in r²SCAN is usually too narrow, so it needn't be nearer the real one than the gap without."], "caution": "Some of these results are doubtful; see the notes after them.", "structure": {"cell": {"a": 11.381, "b": 8.907, "c": 14.017}, "sites": [["Cs", "2a", 0, 0.0602, 0], ["Cs", "4b", 0.2339, 0.4438, 0.2646], ["Na", "2a", 0, 0.5545, -0.006], ["Re", "2a", 0, 0.0538, 0.3987], ["Re", "2a", 0, 0.9124, 0.6489], ["Re", "4b", 0.1158, 0.122, 0.5549], ["Re", "4b", 0.1158, 0.844, 0.4922], ["C", "2a", 0, 0.1569, 0.2651], ["C", "2a", 0, 0.8124, 0.7848], ["C", "4b", 0.2461, 0.303, 0.9607], ["C", "4b", 0.2453, 0.7317, 0.0834], ["N", "2a", 0, 0.2302, 0.1961], ["N", "2a", 0, 0.7445, 0.8561], ["N", "4b", 0.1638, 0.3775, 0.946], ["N", "4b", 0.1622, 0.657, 0.0941], ["Se", "2a", 0, 0.1846, 0.7051], ["Se", "2a", 0, 0.3185, 0.4645], ["Se", "2a", 0, 0.6479, 0.5832], ["Se", "2a", 0, 0.7825, 0.3418], ["Se", "4b", 0.2209, 0.0508, 0.4019], ["Se", "4b", 0.2218, 0.9178, 0.6444]], "relaxed_in": "r²SCAN", "starting_structure": "a calculated one from the Materials Cloud three-dimensional crystals database, as copied in the data set Massive Atomic Diversity"}, "values": {"refractive_index_at_long_wavelengths": 2.35, "electronic_permittivity": 5.54, "refractive_index_at_589_nm": 2.52, "refractive_index_at_589_nm_by_polarisation": {"along a": 2.52, "along b": 2.53, "along c": 2.51}, "birefringence_at_long_wavelengths": 0.011, "birefringence_at_589_nm": 0.012, "abbe_number": 10, "onset_of_direct_absorption_at_1_per_μm_eV": 2.95, "onset_above_band_gap_eV": 0.15, "onset_of_direct_absorption_at_10_per_μm_eV": 3.46, "direct_absorption_at_589_nm_per_μm": 0, "efficiency_of_an_ideal_solar_cell_0.5_μm_thick_by_direct_absorption_percent": 3.5}, "ground_state": {"method": "r²SCAN", "program": "dft", "energy_above_hull_meV_per_atom": 0, "magnetic_order": "none"}, "notes_on_the_results": {"notes": ["Every transition is moved up by 0.56 eV, which makes the least direct gap 2.80 eV, as in HSE06. That is also its band gap.", "The transition across r²SCAN's least direct gap, at Γ, is forbidden or nearly so: its Kane energy 2|p|²/m is under 0.01 eV. The first transition at that point whose mean Kane energy is 1 eV or more lies 0.74 eV higher.", "The polarisations' onsets lie close together: their spread, from where one reaches 1 per μm to where all do, is 0.05 eV.", "Up to 10 eV, the mean ε₂, smoothed by 0.1 eV, has peaks of 6.3 at 3.6 eV, 16 at 5.0 eV and 7.1 at 6.7 eV.", "Sunlight (AM1.5G) offers 3.1 mA/cm² above the band gap of 2.80 eV, of which a film 500 nm thick on a mirror, with no reflection at its front, absorbs 1.5. With only the radiative loss of a perfect absorber with that gap, a film's efficiency would be 3.5%.", "Spin–orbit coupling, which is left out, narrows the least direct gap by 0.18 eV, and may move the onsets by as much. The Abbe number would be lower, with the edge so near to blue light.", "The remaining notes are on the crystal's structure and ground state.", "The ground state's band edges weren't searched for again with spin–orbit coupling, so its gap with that may be too wide."]}, "run_times": {"this_property": ["HSE06 single point with band energies (60 atoms, 4 k-points, bands at 8 k-points): 3.2 min on 32 vCPUs (Intel Xeon).", "r²SCAN single point with independent-particle optics (60 atoms, 18 k-points, 628 bands, k·p interpolation between the k-points): 5.5 min on 16 vCPUs (Intel Xeon).", "r²SCAN single point with independent-particle optics (60 atoms, 18 k-points, 1 k-point for the optics, 161 empty bands): 4.9 min on 16 vCPUs (Intel Xeon).", "Together these used 4.5 vCPU-hours."]}}